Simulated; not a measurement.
{"step": "AlH(N(CH3)3)* → Al(N(CH3)3)* + H*", "face": "θ-CuAl₂(101)", "about": "Part of a network of reactions for the thermal atomic layer deposition of CuAl2 on itself. The slab was cut from the crystal at rev-vdW-DF2's lattice (a = 6.044, c = 4.870 Å), and is 6.3 Å thick, with its lowest 42% of atoms held and Al and Cu outermost. In rev-vdW-DF2 its surface energy is 20% above that of the lowest face that was tried, (001), at chemical potentials midway between those of the film's equilibria with its two neighbouring solids. In rev-vdW-DF2's tests of this slab with Cl, CO and an adatom, a finer k-mesh than the energies' moved an energy of adsorption by up to 0.03 eV (2.5%), a wider cell (where the site was the same) by 0.01 eV (1.1%), and more held layers by 0.11 eV (10.4%), where the percentages are of those energies' mean size. By rev-vdW-DF2's static energies this ending would take up more Al even at the film's Al-poor limit, so a lone fragment here binds to a face that would probably be partly covered. The film is taken to be this form of the crystal, though it may grow in another, or be amorphous.", "method": "Plane-wave PAW DFT in our DFT code. rev-vdW-DF2 made the structures and vibrations, from starts that learned potentials proposed, and r²SCAN+rVV10, optB88-vdW and RPBE are single points on those structures. optB88-vdW is close kin to rev-vdW-DF2, so their agreement shows little, and RPBE has no dispersion, so it binds large fragments too weakly. A star marks what is adsorbed. Each fragment is alone in its cell on a clean face, where a film that grows is crowded and rough. Energies are electronic, with no zero-point energy unless they say so. The slab is Al48Cu24, with its lowest 30 atoms held, in a cell of 1.41 nm² by 25 Å, with a dipole correction. Its k-mesh is 2×2 shifted for structures and 3×3 shifted for energies, which are extrapolated from a Gaussian smearing of 0.2 eV. Each energy had a search for lower electronic states. rev-vdW-DF2's also tested for a magnet, and the other methods have spin only where it found one. Wavenumbers are with the slab held still, so by the reduced mass the stretch of a bond to one of its atoms is too low, by up to about half where that atom is much the lighter. Reactants and products are each at their lowest found, and apart, from runs that aren't among those timed here. Atoms count as bonded within 1.22 times the sum of their covalent radii plus 0.1 Å, and hollows of different stacking aren't told apart.", "search": "The learned potential PET-MAD began 18 scans and 40 guesses with the bonds half made, and refined the lowest, which it also tried at 24 other places. Another learned potential climbed from 32 copies of the lowest tops. DFT tried 4 of the lowest paths, and a lower one may exist. Moves between sites and conformers are taken to be faster than the step. One calculator jumped between all these structures, which is the likely cause of any warning on its trajectory's energy.", "known_errors": ["Against 15 barriers of small molecules on Ru, Rh, Ir and NiAl, derived from measurements (three are those of functionals that match molecular beams, one of them RPBE), the mean absolute error was 0.41 eV (46% of the mean size) in rev-vdW-DF2, 0.50 (55%) in r²SCAN+rVV10, 0.35 (39%) in optB88-vdW and 0.16 (18%) in RPBE. On average rev-vdW-DF2 put the 7 from the gas 0.56 eV (77%) too low, the 5 splittings on the surface 0.29 eV (31%) too low and the 3 recombinations 0.28 eV (22%) too high. In rev-vdW-DF2, 29 differences between them of over 0.2 eV (0.87 on average) were 58% off, and 86% had the right sign. So rev-vdW-DF2 missed our pass mark (0.2 eV and 25%, with differences under 50% off and 85% right in sign). RPBE met it. Trends between faces are barely tested. No measured case had a halogen, a precursor or a large ligand, or was on Mo or a silicide.", "In all 26 whole reactions that were checked against tabulated enthalpies (of metal halides, carbonyls and RuO₄), all four methods put the way from the gaseous precursor to the film too far uphill, by a mean 1.6 to 1.9 eV a molecule (47% to 57% of the mean size). Their spread doesn't show this error, and how it's shared among the steps is unknown.", "A random 162 steps were searched again on PET-MAD alone, about three times as hard and from another seed. In rev-vdW-DF2 its top was over 0.1 eV lower (about 14% of a typical barrier) in 24, and that much higher in 11. Only 10 of the lower ones were converged saddles that lead to the products, and those were at most 0.5 eV lower.", "As a test of the program alone, VASP made r²SCAN+rVV10 single points on the same structures for 1099 steps of smaller fragments without spin. Its barriers differed from our DFT code's by a mean 0.004 eV (0.6% of their mean size), and by at most 0.03."], "outcome": "The top is a saddle that was converged on DFT's forces, with a negative curvature along its mode. DFT relaxations from its two sides gave the structures before and after it. Those could stop at 0.05 eV/Å, so either may be a shelf and no true minimum.", "top_above_the_reactants_eV": {"rev-vdW-DF2": 0.29, "r²SCAN+rVV10": 0.22, "optB88-vdW": 0.31, "RPBE": 0.29, "range": "0.09 eV, 32% of their mean size (0.09 eV without RPBE)"}, "reaction_energy_eV": {"rev-vdW-DF2": -0.18, "r²SCAN+rVV10": -0.35, "optB88-vdW": -0.14, "RPBE": -0.25, "range": "0.21 eV, 91% of their mean size (0.21 eV without RPBE)", "signs": "agree"}, "rates": {"about": "By transition-state theory, at kT/h over the highest in free energy of the top and the two sides, with no tunnelling, diffusion or count of equivalent paths. Where two fragments meet, a constant is per site, and is to be multiplied by both coverages. The adsorbate's atoms vibrate harmonically on a rigid slab, with imaginary modes and those under 50 cm⁻¹ raised to that, which understates the entropy of what is loosely bound.", "°C": [200, 300, 400], "forward": {"rev-vdW-DF2_zero_point_change_to_the_top_eV": -0.06, "rev-vdW-DF2_prefactor_over_the_top_at_300_°C_per_s": "7.1e+12", "log10_rate_constant_per_s": {"rev-vdW-DF2": [10.4, 10.9, 11.2], "r²SCAN+rVV10": [11.1, 11.5, 11.7], "optB88-vdW": [10.2, 10.7, 11.1], "RPBE": [10.3, 10.8, 11.2], "range": [0.9, 0.8, 0.6], "range_without_RPBE": [0.9, 0.8, 0.6]}}, "backward": {"rev-vdW-DF2_zero_point_change_to_the_top_eV": -0.04, "rev-vdW-DF2_prefactor_over_the_top_at_300_°C_per_s": "4.4e+12", "log10_rate_constant_per_s": {"rev-vdW-DF2": [8.1, 8.9, 9.5], "r²SCAN+rVV10": [6.9, 8.0, 8.7], "optB88-vdW": [8.3, 9.1, 9.7], "RPBE": [7.2, 8.2, 8.9], "range": [1.4, 1.1, 1.0], "range_without_RPBE": [1.4, 1.1, 1.0]}}}, "in_rev-vdW-DF2": {"apart": {"AlH(N(CH3)3)*": "Al to 4 Al and 1 Cu; H to 1 Al", "Al(N(CH3)3)*": "Al to 5 Al and 1 Cu", "H*": "H to 1 Al and 1 Cu"}, "along_the_path": {"before": {"eV_against_the_top_on_the_structures_mesh": -0.09, "parting_Al1–H15_Å": 1.77, "bonded": "Al to 4 Al and 1 Cu; H to 1 Al"}, "top": {"eV_against_the_top_on_the_structures_mesh": 0.0, "parting_Al1–H15_Å": 2.13, "bonded": "Al to 4 Al and 1 Cu; H to 1 Al and 1 Cu"}, "after": {"eV_against_the_top_on_the_structures_mesh": -0.14, "parting_Al1–H15_Å": 3.25, "bonded": "Al to 5 Al and 1 Cu; H to 1 Al and 1 Cu"}}, "at_the_top": {"bonds_to_the_slab_Å": {"Al1–Cu(s)": [2.51], "Al1–Al(s)": [2.64, 2.72, 2.88, 2.9], "H15–Cu(s)": [1.8], "H15–Al(s)": [1.83]}, "own_bonds_Å": {"Al1–N6": 2.11, "C2–N6": 1.48, "N6–C7": 1.49, "N6–C11": 1.48}, "bader_charge_e": 0.19, "bader_charges_e": {"Al1": 0.92, "C2": 0.28, "N6": -1.14, "C7": 0.28, "C11": 0.28}, "work_function_eV": {"clean": 4.6, "with_it": 3.35}, "d_band_centre_of_the_bonded_atoms_when_clean_eV": -3.3, "largest_move_of_a_slab_atom_Å": 0.22, "wavenumbers_cm-1": "32i 27 49 56 115 174 206 241 263 289 292 308 383 408 415 477 714 790 980 981 1033 1058 1077 1078 1208 1226 1228 1388 1389 1422 1426 1428 1429 1449 1451 1458 2921 2922 2927 3004 3007 3009 3031 3037 3041", "structure_Å": "Al1 0.00 0.00 0.85; C2 -0.68 -1.33 3.43; H3 -1.72 -1.23 3.10; H4 -0.64 -1.37 4.54; H5 -0.26 -2.25 3.01; N6 0.10 -0.16 2.95; C7 -0.47 1.09 3.51; H8 0.11 1.95 3.14; H9 -0.43 1.06 4.61; H10 -1.51 1.19 3.17; C11 1.52 -0.30 3.37; H12 1.59 -0.31 4.47; H13 2.10 0.54 2.97; H14 1.93 -1.23 2.96; H15 0.39 -2.09 0.71; Al(s) 0.15 0.74 -1.93; Al(s) 1.32 -1.69 -0.81; Cu(s) 2.18 0.63 -0.23; Al(s) 0.77 2.67 0.02; Al(s) -2.25 -1.00 -0.11; Cu(s) -0.69 -3.18 -0.22"}}, "run_times": ["a search for a fragment's poses with the learned potential PET-MAD (87 atoms): 792 s on 16 vCPUs (AMD EPYC).", "a search for a step's saddles with the learned potential PET-MAD (87 atoms): 859 s on 16 vCPUs (Intel Xeon).", "rev-vdW-DF2 search for a saddle and its ends in our DFT code, with the learned potential PET-MAD choosing the steps, 2 runs (87 atoms): 368 to 768 s each on 16 vCPUs (AMD EPYC).", "rev-vdW-DF2 relaxation of a slab in our DFT code (72 atoms): 53 s on 16 vCPUs (Intel Xeon).", "rev-vdW-DF2 single point on a slab in our DFT code, with a search for lower electronic states, 3 runs (72 to 87 atoms): 18 to 295 s each on 16 vCPUs (AMD EPYC, Intel Xeon).", "r²SCAN+rVV10 single point on a slab in our DFT code, with a search for lower electronic states, 2 runs (72 to 87 atoms): 322 to 437 s each on 16 vCPUs (Intel Xeon).", "optB88-vdW single point on a slab in our DFT code, with a search for lower electronic states, 2 runs (72 to 87 atoms): 32 to 51 s each on 16 vCPUs (AMD EPYC, Intel Xeon).", "RPBE single point on a slab in our DFT code, with a search for lower electronic states, 2 runs (72 to 87 atoms): 27 to 28 s each on 16 vCPUs (AMD EPYC).", "searches for saddles and their ends with a learned potential, and not DFT (87 atoms): 9 s on one shared H100.", "rev-vdW-DF2 force constants of an adsorbate by finite differences in our DFT code, 3 runs (87 atoms): 439 to 825 s each on 16 vCPUs (AMD EPYC, Intel Xeon)."]}